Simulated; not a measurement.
{"formula": "C15H21BrO2", "space_group": "P2_1", "property": "orbital make-up of the electronic states", "method": {"name": "r²SCAN+rVV10, with Löwdin's projections of the states", "program": "our DFT code", "known_error": "In our tests on 61 crystals, our DFT code and VASP agreed within 0.05 eV on a centre and 1 point on a share nine times in ten, but another choice of orbitals often changes a share by 10 to 60% of itself, and typically moves a centre by 0.1 eV, or by 0.3 for an early metal's d and 0.7 for a metal's p."}, "notes": ["Our DFT code projects the states on free atoms' orbitals, made orthogonal by Löwdin's method, and our own script averages over energy, so counts and shares are approximate.", "A shell's centre is the mean energy of the middle 80% of its filled states, over all its element's atoms, and its marks are the means around their 10% and 90% points. Its count includes its share of the bonds, so a formally empty shell has one too.", "What a shell has below the lowest energy that is counted, as in the 2s bands of N, O and F, is left out, so its count can be short.", "Energies are from the valence-band top, and states are counted down to −12 eV. A shell may have gaps between its marks, so its centre is a mean and needn't be a level. Weight in a distant band can pull a mark far out, and the centre too.", "The shares of the highest filled and the lowest empty state are means over any states that are degenerate with them. Those within 0.3 eV can differ, since a flatter band nearby can outweigh that state.", "The rest of the states lies in shells that aren't named, such as most elements' outer s, or in no orbital, as between the atoms.", "These states are calculated without spin–orbit coupling, which would split Br 4p.", "The remaining notes are on the crystal's structure and ground state.", "In a crystal of molecules, the gap in r²SCAN+rVV10 was typically 35 to 45% narrower than by G₀W₀ in our tests."], "structure": {"cell": {"a": 5.398, "b": 9.107, "c": 13.298, "beta": 96.38}, "sites": [["C", "2a", 0.0089, 0, 0.205], ["C", "2a", 0.075, 0.9493, 0.5696], ["C", "2a", 0.0977, 0.5257, 0.8931], ["C", "2a", 0.1153, 0.4107, 0.7323], ["C", "2a", 0.121, 0.0648, 0.6534], ["C", "2a", 0.1402, 0.7887, 0.5942], ["C", "2a", 0.323, 0.4623, 0.9302], ["C", "2a", 0.3411, 0.3443, 0.7675], ["C", "2a", 0.3767, 0.8555, 0.8061], ["C", "2a", 0.3959, 0.0868, 0.6957], ["C", "2a", 0.4181, 0.7589, 0.6241], ["C", "2a", 0.4424, 0.3709, 0.8671], ["C", "2a", 0.4597, 0.0146, 0.7992], ["C", "2a", 0.4786, 0.2486, 0.7], ["C", "2a", 0.4953, 0.7485, 0.7376], ["H", "2a", 0.0101, 0.0397, 0.7155], ["H", "2a", 0.0369, 0.3964, 0.6543], ["H", "2a", 0.0476, 0.1684, 0.6212], ["H", "2a", 0.029, 0.7453, 0.6515], ["H", "2a", 0.0848, 0.725, 0.5257], ["H", "2a", 0.122, 0.4543, 0.4606], ["H", "2a", 0.1843, 0.0496, 0.2336], ["H", "2a", 0.1779, 0.9831, 0.5067], ["H", "2a", 0.1733, 0.8481, 0.7929], ["H", "2a", 0.3017, 0.2599, 0.2485], ["H", "2a", 0.3232, 0.7495, 0.2699], ["H", "2a", 0.3384, 0.5218, 0.1788], ["H", "2a", 0.3706, 0.0787, 0.855], ["H", "2a", 0.4061, 0.4855, 1.0062], ["H", "2a", 0.3796, 0.8224, 0.1045], ["H", "2a", 0.424, 0.8177, 0.8841], ["H", "2a", 0.4496, 0.637, 0.76], ["H", "2a", 0.4682, 0.4082, 0.5987], ["H", "2a", 0.4802, 0.1491, 0.4881], ["H", "2a", 0.4749, 0.3447, 0.4091], ["H", "2a", 0.5143, 0.0379, 0.6428], ["O", "2a", 0.4527, 0.3014, 0.5981], ["O", "2a", 0.4948, 0.6224, 0.5807], ["Br", "2a", 0.0619, 0.1558, 0.0222]], "relaxed_in": "r²SCAN+rVV10", "starting_structure": "a measured one from the Crystallography Open Database"}, "values": {"filled_shells": {"C 2p": {"electrons_per_atom": 2.9, "centre_eV": -4.31, "lower_mark_eV": -8.7, "upper_mark_eV": -1.2}, "H 1s": {"electrons_per_atom": 0.7, "centre_eV": -4.77, "lower_mark_eV": -9.5, "upper_mark_eV": -1.7}, "O 2p": {"electrons_per_atom": 4.7, "centre_eV": -3.58, "lower_mark_eV": -7.8, "upper_mark_eV": -0.6}, "Br 4p": {"electrons_per_atom": 5.0, "centre_eV": -2.11, "lower_mark_eV": -5.2, "upper_mark_eV": -0.6}}, "shares_within_0.3_eV_of_the_valence_band_top_percent": {"C 2p": 62, "Br 4p": 24, "O 2p": 9, "H 1s": 4, "the rest": 1}, "shares_within_0.3_eV_of_the_conduction_band_bottom_percent": {"C 2p": 86, "Br 4p": 3, "H 1s": 2, "O 2p": 1, "the rest": 9}, "shares_of_the_highest_filled_state_percent": {"C 2p": 64, "Br 4p": 26, "O 2p": 6, "H 1s": 3, "the rest": 1}, "shares_of_the_lowest_empty_state_percent": {"C 2p": 89, "H 1s": 2, "Br 4p": 1, "the rest": 8}}, "ground_state": {"method": "r²SCAN+rVV10", "program": "our DFT code", "energy_above_hull_meV_per_atom": 132, "magnetic_order": "none"}, "run_times": {"this_property": ["Our DFT code, r²SCAN+rVV10 single point with density of states (78 atoms, 45 k-points, 330-point k-mesh for the density of states): 3.9 min on 16 vCPUs (AMD EPYC)."]}}